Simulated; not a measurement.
{"formula": "Mn3Fe3Si2", "space_group": "R3m", "property": "orbital make-up of the electronic states", "method": {"name": "r²SCAN, with Löwdin's projections of the states", "program": "our DFT code", "known_error": "In our tests on 61 crystals, our DFT code and VASP agreed within 0.05 eV on a centre and 1 point on a share nine times in ten, but another choice of orbitals often changes a share by 10 to 60% of itself, and typically moves a centre by 0.1 eV, or by 0.3 for an early metal's d and 0.7 for a metal's p."}, "notes": ["Our DFT code projects the states on free atoms' orbitals, made orthogonal by Löwdin's method, and our own script averages over energy, so counts and shares are approximate.", "A shell's centre is the mean energy of the middle 80% of its filled states, over all its element's atoms, and its marks are the means around their 10% and 90% points. Its count includes its share of the bonds, so a formally empty shell has one too.", "Energies are from the Fermi level, and states are counted down to −12 eV, or −17 for Si 3p. A shell may have gaps between its marks, so its centre is a mean and needn't be a level. Weight in a distant band can pull a mark far out, and the centre too.", "Densities of states are of both spins, and are converged to about 5%, except beside narrow peaks and in dips. Those at the Fermi level are averaged over about 0.1 eV, so beside a steep edge they take in its tail.", "The rest of the states lies in shells that aren't named, such as most elements' outer s, or in no orbital, as between the atoms. Most metals' empty p shells aren't projected on, so their neighbours' counts and shares take in part of that weight.", "The remaining notes are on the crystal's structure and ground state.", "r²SCAN puts the magnetic metals Cr, Fe and Co too low in energy beside many of their compounds, so one that has been made can seem unstable, most of all where that element is among its competing phases.", "r²SCAN can give a metal moments that are too large, or that the real one lacks, and can choose the wrong order.", "r²SCAN's large moments on Mn made several metals' volumes over 5% too large in our tests."], "caution": "The crystal's structure or ground state is in some doubt; see the notes after the results.", "structure": {"cell": {"a": 4.06, "c": 20.027}, "sites": [["Mn", "3a", 0, 0, 0], ["Mn", "3a", 0, 0, 0.2507], ["Mn", "3a", 0, 0, 0.5034], ["Fe", "3a", 0, 0, 0.1233], ["Fe", "3a", 0, 0, 0.6299], ["Fe", "3a", 0, 0, 0.7539], ["Si", "3a", 0, 0, 0.3774], ["Si", "3a", 0, 0, 0.8768]], "relaxed_in": "r²SCAN", "starting_structure": "a calculated one from the Materials Project"}, "values": {"filled_shells": {"Mn 3d": {"electrons_per_atom": 5.9, "centre_eV": -2.61, "lower_mark_eV": -4.9, "upper_mark_eV": -0.7}, "Fe 3d": {"electrons_per_atom": 6.8, "centre_eV": -2.56, "lower_mark_eV": -4.8, "upper_mark_eV": -0.9}, "Si 3p": {"electrons_per_atom": 3.3, "centre_eV": -4.55, "lower_mark_eV": -6.6, "upper_mark_eV": -1.6}}, "states_at_the_fermi_level_per_eV_per_atom": 0.5, "mean_states_per_eV_per_atom_in_ranges_from_the_fermi_level": {"−1.5 to 0 eV": 0.9, "−0.3 to 0 eV": 0.48, "0 to 0.3 eV": 0.54, "0 to 1.5 eV": 0.65}, "shares_at_the_fermi_level_percent": {"Mn 3d": 47, "Fe 3d": 31, "Si 3p": 10, "the rest": 13}, "states_at_the_fermi_level_per_eV_per_atom_of_its_element": {"Mn 3d": 0.62, "Fe 3d": 0.41, "Si 3p": 0.19}}, "ground_state": {"method": "r²SCAN", "program": "our DFT code", "energy_above_hull_meV_per_atom": 73, "magnetic_order": "antiferromagnetic", "kind_of_order_is_decided_in_this_method": false}, "notes_on_the_results": {"notes": ["Within 1.5 eV of the Fermi level the density of states, per eV and atom and averaged over about 0.1 eV, is highest (1.53) at the lower end of that range. Within 1.5 eV of the Fermi level it is lowest (0.45) at −0.35 eV.", "The remaining notes are on the crystal's structure and ground state.", "The magnetic order is undecided, since the lowest states are too close to rank with confidence."]}, "run_times": {"this_property": ["Our DFT code, r²SCAN single point with density of states (16 atoms, 10×10×10 k-mesh, 19×19×19 k-mesh for the density of states, spin-polarised): 4.6 min on 16 vCPUs (AMD EPYC)."]}}